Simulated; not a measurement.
{"formula": "MnVI4", "space_group": "P2/m", "property": "electric field gradients and quadrupole couplings", "method": {"name": "r²SCAN+U+rVV10 (U = 1.7 eV on Mn and 1 eV on V)", "program": "dft", "known_error": "In our tests on 74 crystals, none a known magnet or with a U, 83 quadrupole couplings lay typically 10% from the measured ones, but small ones can be far off, and in four salts with nearly degenerate d orbitals Fe's Mössbauer splittings were mostly 1.6 to 3 times too large."}, "notes": ["The gradients are for atoms at rest. Vzz is the tensor's principal value of largest size. A coupling is the size of eQVzz/h, for the isotope's tabulated quadrupole moment Q (Stone, IAEA, INDC(NDS)-0833, 2021). A site's number counts its element's sites in the structure's order.", "Spin–orbit coupling is left out, which can move the gradients at and beside I. In our tests it moved some heavy elements' by next to nothing, and Bi's in Bi₂Se₃ by over half.", "The remaining notes are on the crystal's structure and ground state.", "In our tests on five chlorides and bromides, the gap in r²SCAN with a U was up to 1.5 eV too narrow.", "r²SCAN+U+rVV10 can choose the wrong magnetic order, or give one to a crystal that really has none."], "caution": "Some of these results are doubtful; see the notes after them.", "structure": {"cell": {"a": 7.118, "b": 4.121, "c": 6.8, "beta": 89.97}, "sites": [["Mn", "1a", 0, 0, 0], ["V", "1e", 0.5, 0.5, 0], ["I", "2m", 0.3376, 0, 0.2393], ["I", "2n", 0.1709, 0.5, 0.7562]], "relaxed_in": "r²SCAN+U+rVV10 (U = 1.7 eV on Mn and 1 eV on V)", "starting_structure": "a calculated one from the Alexandria database"}, "values": {"sites": {"Mn": {"Vzz_1e21_V_per_m2": -0.135, "asymmetry": 0.94, "isotope": "55Mn", "quadrupole_coupling_size_MHz": 1.07, "highest_NQR_line_MHz": 0.287}, "V": {"Vzz_1e21_V_per_m2": 0.197, "asymmetry": 0.98, "isotope": "51V", "quadrupole_coupling_size_MHz": 0.247, "highest_NQR_line_MHz": 0.048}, "I1": {"Vzz_1e21_V_per_m2": -6.27, "asymmetry": 0.41, "isotope": "127I", "quadrupole_coupling_size_MHz": 104, "highest_NQR_line_MHz": 30.4}, "I2": {"Vzz_1e21_V_per_m2": -4.51, "asymmetry": 0.76, "isotope": "127I", "quadrupole_coupling_size_MHz": 75.0, "highest_NQR_line_MHz": 20.6}}}, "ground_state": {"method": "r²SCAN+U+rVV10", "program": "dft", "energy_above_hull_meV_per_atom": 0, "magnetic_order": "antiferromagnetic"}, "notes_on_the_results": {"notes": ["By Löwdin's projections, I1's p orbital along the axis of Vzz holds 1.84 electrons, and the two across it 1.80 each on average; I2's p orbital along the axis of Vzz holds 1.85 electrons, and the two across it 1.81 each on average. These counts move charge from anions to cations, so they compare only between sites with like neighbours, and to about 0.03 electron. In our tests an imbalance of under 0.2 electron followed the gradient poorly.", "The gradients are those of the magnetic state, whose order, uneven filling of the orbitals or slight distortion can give a site a gradient or an asymmetry that the structure's symmetry forbids. Where it makes a site's atoms differ, the largest is given. Vzz runs from −6.27 to −5.58 at I1 and from −4.51 to −3.98 at I2. An NQR line leaves out the hyperfine field of that order, which would split it.", "Where the asymmetry is near 1, Vzz's sign and axis say little.", "The remaining notes are on the crystal's structure and ground state.", "In its magnetic order, a distortion shifts atoms by up to 0.01 Å, which is averaged out in the structure that is given."]}, "run_times": {"this_property": ["r²SCAN+U+rVV10 single point with electric field gradients (12 atoms, 90 k-points, spin-polarised): 71 s on 16 vCPUs (Intel Xeon).", "r²SCAN+U+rVV10 single point (12 atoms, 90 k-points, spin-polarised): 1.8 min on 16 vCPUs (Intel Xeon).", "Together these used 47 vCPU-minutes."]}}